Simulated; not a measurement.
{"formula": "Ag3CuF6", "space_group": "P2_1/c", "property": "refractive index and optical absorption", "method": {"name": "r²SCAN by independent particles, moved to HSE06's gap, without excitons, local fields, phonons or spin–orbit coupling", "program": "dft", "known_error": "We have no test on magnets, and in our tests on 54 other crystals with direct gaps over 1.2 eV, it missed the refractive index measured below the gap by 3% on average."}, "notes": ["The onsets share the error of HSE06's gap. In our tests on 44 magnetic insulators of 3d metals, HSE06 missed the measured gap, mostly an edge of absorption, by 0.7 eV on average, and was usually too wide.", "The remaining notes are on the crystal's structure and ground state.", "r²SCAN can choose the wrong magnetic order, or give one to a crystal that really has none."], "caution": "Some of these results are doubtful; see the notes after them.", "values": {"refractive_index_at_long_wavelengths": 2.48, "electronic_permittivity": 6.14, "refractive_index_at_589_nm": 2.01, "refractive_index_at_589_nm_by_polarisation": {"at 23° from a": 1.89, "along b": 2.25, "at 57° from c": 1.87}, "birefringence_at_long_wavelengths": 0.115, "birefringence_at_589_nm": 0.384, "abbe_number": null, "onset_of_direct_absorption_at_1_per_μm_eV": 1.63, "onset_above_band_gap_eV": 0.04, "onset_of_direct_absorption_at_10_per_μm_eV": 1.66, "direct_absorption_at_589_nm_per_μm": 62, "efficiency_of_an_ideal_solar_cell_0.5_μm_thick_by_direct_absorption_percent": 29.1}, "structure": {"cell": {"a": 5.666, "b": 5.894, "c": 9.676, "beta": 123.96}, "sites": [["Ag", "2a", 0, 0, 0], ["Ag", "4e", 0.2226, 0.0597, 0.7472], ["Cu", "2d", 0.5, 0, 0.5], ["F", "4e", 0.1752, 0.1744, 0.4522], ["F", "4e", 0.2715, 0.7294, 0.4334], ["F", "4e", 0.3903, 0.0477, 0.2754]], "relaxed_in": "r²SCAN", "starting_structure": "a calculated one from the Open Quantum Materials Database"}, "ground_state": {"method": "r²SCAN", "program": "dft", "energy_above_hull_meV_per_atom": 0, "magnetic_order": "antiferromagnetic"}, "notes_on_the_results": {"notes": ["Every transition is moved up by 0.92 eV, which makes the least direct gap 1.63 eV, as in HSE06. The band gap in HSE06 is 1.59 eV, and without phonons nothing is absorbed between the two.", "The transition across r²SCAN's least direct gap is weak: its Kane energy 2|p|²/m is 0.04 eV, as a mean over polarisations. Several states lie at each end, and the Kane energy is summed over those at one end. No transition at that point up to 3.0 eV higher has a mean Kane energy of 1 eV. But absorption is strong just above that gap, so the transition across the least direct gap doesn't describe the edge.", "Up to 9 eV, the mean ε₂, smoothed, has peaks of 17 at 1.9 eV, 1.2 at 5.3 eV and 2.0 at 6.6 eV.", "Light of 589 nm lies above the direct gap, so the index there is the real part of a complex one, which we haven't tested and which can change fast with the wavelength. The mean index doesn't rise from 656 nm to 486, where it is 3.98 and 0.73, so it has no Abbe number.", "Sunlight (AM1.5G) offers 25.7 mA/cm² above the band gap of 1.59 eV, of which a film 500 nm thick on a mirror, with no reflection at its front, absorbs 24.4. With only the radiative loss of a perfect absorber with that gap, a film's efficiency would be 29.1%. That is as uncertain as the absorption near the edge.", "The shift exceeds the gap that it corrects, so the strength of the absorption near the edge is uncertain. Where that absorption is strong, the index is uncertain too, even at long wavelengths. In a magnet one shift for all transitions is crude, and those within an ion's own shell, which colour many such crystals, are missing.", "The remaining notes are on the crystal's structure and ground state.", "Without a U, the gap in r²SCAN of a compound with moments on an open d shell can be several times too narrow."]}, "run_times": {"this_property": ["HSE06 single point with band energies (40 atoms, 18 k-points, bands at 12 k-points, spin-polarised): 4.8 min on 32 vCPUs (AMD EPYC).", "r²SCAN single point with independent-particle optics, 2 runs (40 atoms, 80 k-points, spin-polarised): 1.9 min (1 k-point for the optics, 51 empty bands) and 76 min (116 empty bands) on 16 vCPUs (AMD EPYC).", "Together these used 23 vCPU-hours."]}}